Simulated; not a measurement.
{"formula": "SrMgCu2", "space_group": "Pmmn", "property": "orbital make-up of the electronic states", "method": {"name": "r²SCAN, with Löwdin's projections of the states", "program": "our DFT code", "known_error": "In our tests on 61 crystals, our DFT code and VASP agreed within 0.05 eV on a centre and 1 point on a share nine times in ten, but another choice of orbitals often changes a share by 10 to 60% of itself, and typically moves a centre by 0.1 eV, or by 0.3 for an early metal's d and 0.7 for a metal's p."}, "notes": ["Our DFT code projects the states on free atoms' orbitals, made orthogonal by Löwdin's method, and our own script averages over energy, so counts and shares are approximate.", "A shell's centre is the mean energy of the middle 80% of its filled states, over all its element's atoms, and its marks are the means around their 10% and 90% points. Its count includes its share of the bonds, so a formally empty shell has one too.", "Energies are from the Fermi level, and states are counted down to −12 eV. A shell may have gaps between its marks, so its centre is a mean and needn't be a level. Weight in a distant band can pull a mark far out, and the centre too.", "Densities of states are of both spins, and are converged to about 5%, except beside narrow peaks and in dips. Those at the Fermi level are averaged over about 0.1 eV, so beside a steep edge they take in its tail.", "The empty d shell of Sr is projected on for the shares, and not for the counts.", "The d shell of Sr is wide enough to take in part of the neighbours' states, so its weight at the Fermi level can be too high."], "caution": "Some of these results are doubtful; see the notes after them.", "structure": {"origin_choice": 2, "cell": {"a": 4.47, "b": 7.016, "c": 5.854}, "sites": [["Sr", "2a", 0.25, 0.25, 0.1324], ["Mg", "2b", 0.25, 0.75, 0.36], ["Cu", "4e", 0.25, 0.0606, 0.6041]], "relaxed_in": "r²SCAN", "starting_structure": "a calculated one from the Alexandria database"}, "values": {"filled_shells": {"Cu 3d": {"electrons_per_atom": 9.9, "centre_eV": -3.03, "lower_mark_eV": -3.7, "upper_mark_eV": -2.4}}, "states_at_the_fermi_level_per_eV_per_atom": 0.46, "mean_states_per_eV_per_atom_in_ranges_from_the_fermi_level": {"−1.5 to 0 eV": 0.38, "−0.3 to 0 eV": 0.43, "0 to 0.3 eV": 0.51, "0 to 1.5 eV": 0.6}, "shares_at_the_fermi_level_percent": {"Sr 4d": 34, "Cu 3d": 7, "the rest": 59}, "states_at_the_fermi_level_per_eV_per_atom_of_its_element": {"Sr 4d": 0.62, "Cu 3d": 0.062}}, "ground_state": {"method": "r²SCAN", "program": "our DFT code", "energy_above_hull_meV_per_atom": 72, "magnetic_order": "none"}, "notes_on_the_results": {"notes": ["Within 1.5 eV of the Fermi level the density of states, per eV and atom and averaged over about 0.1 eV, is highest (0.74) at +1.25 eV. Within 1.5 eV of the Fermi level it is lowest (0.31) at −0.85 eV.", "The rest of the states lies in shells that aren't named, such as most elements' outer s, or in no orbital, as between the atoms. At the Fermi level it is so large that the named shells are a poor description. Most metals' empty p shells aren't projected on, so their neighbours' counts and shares take in part of that weight.", "The remaining notes are on the crystal's structure and ground state.", "Another structure of this formula, one from Alexandria in space group R-3m, lies 18 meV per atom below the crystal."]}, "run_times": {"this_property": ["Our DFT code, r²SCAN single point with density of states, 2 runs (8 atoms, 240 k-points, 1,650-point k-mesh for the density of states): 29 to 31 s each on 16 vCPUs (Intel Xeon).", "Of these, the runs added for the analysis of the shells (methods run: r²SCAN) used 7.7 vCPU-minutes.", "Of these, the runs added for the analysis of the Fermi level (methods run: r²SCAN) used 8.3 vCPU-minutes.", "A calculation may also rest on runs that weren't added for it."]}}